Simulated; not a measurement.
{"formula": "HfTiMoO6", "space_group": "P4_2nm", "property": "band gap and magnetic moments under pressure", "method": {"name": "r²SCAN+U (U = 1.4 eV on Ti and 2.7 eV on Mo), from cells of slightly less and more volume with the shape and atoms relaxed, at 0 K", "program": "dft", "known_error": "In our tests of r²SCAN on nine mostly stiff crystals without moments, the gap's dE/d ln V was on average 1.0 eV from the measured one and its dE/dP 7 meV per GPa, though a soft crystal's error per GPa can be many times that, and those tests say nothing of a magnet's slopes."}, "notes": ["The slopes leave out spin–orbit coupling, which can change them.", "The remaining notes are on the crystal's structure and ground state.", "The gap in r²SCAN+U may be too narrow, but a U on Mo or W can also open a gap in a crystal that is really a metal.", "r²SCAN+U can choose the wrong magnetic order, or give one to a crystal that really has none."], "caution": "Some of these results are doubtful; see the notes after them.", "structure": {"cell": {"a": 4.709, "c": 9.355}, "sites": [["Hf", "2a", 0, 0, 0], ["Ti", "2a", 0, 0, 0.3373], ["Mo", "2a", 0, 0, 0.6691], ["O", "4c", 0.1905, 0.1905, 0.4957], ["O", "4c", 0.1978, 0.1978, 0.1741], ["O", "4c", 0.2056, 0.2056, 0.8325]], "relaxed_in": "r²SCAN+U (U = 1.4 eV on Ti and 2.7 eV on Mo)", "starting_structure": "a calculated one from the Alexandria database"}, "values": {"gap_slope_with_pressure_meV_per_GPa": null, "gap_slope_with_log_volume_eV": null, "least_direct_gap_slope_with_log_volume_eV": null, "log_moment_slope_with_log_volume": null, "hydrostatic_bulk_modulus_GPa": null}, "ground_state": {"method": "r²SCAN+U", "program": "dft", "energy_above_hull_meV_per_atom": 57, "band_gap_eV": 1.16, "band_gap_with_spin_orbit_eV": 1.15, "magnetic_order": "antiferromagnetic"}, "notes_on_the_results": {"notes": ["Under pressure the cell has a strain that costs next to nothing, so no slope is given.", "A small strain leads to a lower energy, so the structure may be unstable, and these results are for it with its symmetry kept."]}, "run_times": {"this_property": ["r²SCAN+U relaxation in a fixed cell, 5 runs (36 atoms, 90 k-points, spin-polarised): from 11 min to 13 min (both of those: 11 steps) on 16 vCPUs (AMD EPYC), summing to 60 min."]}}